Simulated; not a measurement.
{"formula": "CaY2Te4", "space_group": "P2/m", "property": "dielectric response", "method": {"name": "r²SCAN perturbation theory for the field, and r²SCAN+rVV10 finite displacements for the vibrations, at 0 K", "program": "dft", "known_error": "In our tests against measurements, in r²SCAN, electronic permittivities of main-group and closed-shell compounds were typically 4% too high (65 crystals), and static ones under 20 were 4% off (85, mostly measured at room temperature)."}, "notes": ["In our tests on crystals that have gaps under 1.5 eV and no Pb or Bi, the electronic permittivity was up to 40% off.", "The indices and the reflectance, at normal incidence, hold well below the gap and above the vibrations, and the polarisability is by Clausius and Mossotti's relation. A single permittivity is a mean over directions, and the single index and the reflectance follow from the mean electronic permittivity. The principal indices are listed lowest first, and the birefringence is their spread.", "Tensors have x along a and y in the plane of a and b, and a Born tensor is that of the atom at its site's listed position, with a row for each direction of the field. An element's sites are numbered in the structure's order.", "The listed frequencies are harmonic, at Γ and transverse, with each degenerate set given once. Stability away from Γ wasn't calculated.", "The values leave out spin–orbit coupling.", "The remaining notes are on the crystal's structure and ground state.", "Without spin–orbit coupling, a narrow gap in r²SCAN+rVV10 of a compound of Sb, Te, Hg or Tl can be too wide as well as too narrow.", "With spin–orbit coupling a gap in r²SCAN+rVV10 is usually too narrow, so it needn't be nearer the real one than the gap without."], "caution": "Some of these results are doubtful; see the notes after them.", "values": {"static_permittivity": 14.4, "electronic_permittivity": 7.3, "ionic_permittivity": 7.11, "refractive_index": 2.7, "principal_refractive_indices": [2.522, 2.767, 2.806], "birefringence": 0.284, "reflectance_below_the_gap": 0.211, "electronic_polarisability_Å3_per_formula_unit": 38.7, "static_permittivity_tensor": [[16.3, 0, -0.2], [0, 15.9, 0], [-0.2, 0, 11.0]], "electronic_permittivity_tensor": [[7.86, 0, -0.15], [0, 7.66, 0], [-0.15, 0, 6.38]], "born_charges_e": [{"site": "Ca", "mean": 2.72, "tensor": [[2.24, 0, -0.2], [0, 2.31, 0], [-0.21, 0, 3.62]]}, {"site": "Y1", "mean": 3.18, "tensor": [[3.41, 0, 0.08], [0, 4.19, 0], [-0.11, 0, 1.93]]}, {"site": "Y2", "mean": 3.89, "tensor": [[5.08, 0, -0.16], [0, 4.14, 0], [0.03, 0, 2.43]]}, {"site": "Te1", "mean": -2.44, "tensor": [[-3.09, 0, 0.7], [0, -2.4, 0], [0.71, 0, -1.84]]}, {"site": "Te2", "mean": -2.45, "tensor": [[-2.28, 0, -0.56], [0, -2.92, 0], [-0.57, 0, -2.15]]}], "infrared_active_frequencies_cm-1": [55, 59, 76, 121, 129, 131, 136, 158, 159, 172, 200, 205], "permittivity_that_each_adds": [0.08, 0.17, 0.23, 0.41, 1.64, 1.26, 0.31, 0.98, 0.91, 1.03, 0.09, 0.02], "other_optical_frequencies_cm-1": [87, 89, 105, 109, 112, 137], "highest_polar_longitudinal_frequency_cm-1": 220}, "structure": {"cell": {"a": 7.498, "b": 4.386, "c": 7.654, "beta": 108.14}, "sites": [["Ca", "1a", 0, 0, 0], ["Y", "1f", 0, 0.5, 0.5], ["Y", "1g", 0.5, 0, 0.5], ["Te", "2m", 0.2474, 0, 0.7409], ["Te", "2n", 0.2597, 0.5, 0.2526]], "relaxed_in": "r²SCAN+rVV10", "starting_structure": "a calculated one from the Materials Project"}, "ground_state": {"method": "r²SCAN+rVV10", "program": "dft", "energy_above_hull_meV_per_atom": 13, "magnetic_order": "none"}, "notes_on_the_results": {"notes": ["The least direct gap is only 0.88 eV in r²SCAN+rVV10, whose gaps are usually too narrow, so the electronic permittivity and the figures that grow with it may be too large. In our tests r²SCAN's ε∞ was 7% above measurement in GaAs, but 29% in Cu₂O, whose band edge has d states.", "Of the 7.11 that the ions add to the mean permittivity, 1.64 comes from the vibration at 129 cm⁻¹ (kinetic energy 71% Y and 20% Te), 1.26 from that at 131 cm⁻¹ (77% Y and 23% Te) and 1.03 from that at 172 cm⁻¹ (39% Ca, 35% Te and 25% Y). The lowest vibration that adds 0.1 or more is at 59 cm⁻¹ (71% Te and 23% Y), and adds 0.17. The polar vibrations' mean frequency, weighted by what each adds and taken over inverse squares, is 130 cm⁻¹. That leaves out those under 59 cm⁻¹, which together add only 0.08.", "The lowest optical vibration's kinetic energy is 69% Te and 25% Y, and the highest one's 48% Y and 46% Ca.", "The structure's symmetry forbids piezoelectricity."]}, "run_times": {"this_property": ["r²SCAN+rVV10 finite-difference Γ-point phonons with their ground state (7 atoms, 96 k-points): 2.2 min on 4 vCPUs (Intel Xeon 6975P-C).", "r²SCAN DFPT permittivity and Born charges with their ground state (7 atoms, 96 k-points, 432-point k-mesh for the density and further k-points of its own for the field's response): 53 s on 16 vCPUs (AMD EPYC).", "Together these used 23 vCPU-minutes."]}}